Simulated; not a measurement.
{"formula": "Rb2AgF6", "space_group": "I4/mmm", "property": "orbital make-up of the electronic states", "method": {"name": "r²SCAN, with Löwdin's projections of the states", "program": "our DFT code", "known_error": "In our tests on 61 crystals, our DFT code and VASP agreed within 0.05 eV on a centre and 1 point on a share nine times in ten, but another choice of orbitals often changes a share by 10 to 60% of itself, and typically moves a centre by 0.1 eV, or by 0.3 for an early metal's d and 0.7 for a metal's p."}, "notes": ["Our DFT code projects the states on free atoms' orbitals, made orthogonal by Löwdin's method, and our own script averages over energy, so counts and shares are approximate.", "A shell's centre is the mean energy of the middle 80% of its filled states, over all its element's atoms, and its marks are the means around their 10% and 90% points. Its count includes its share of the bonds, so a formally empty shell has one too.", "What a shell has below the lowest energy that is counted, as in the 2s bands of N, O and F, is left out, so its count can be short.", "Energies are from the valence-band top, and states are counted down to −12 eV, or −17 for Rb 4p. A shell may have gaps between its marks, so its centre is a mean and needn't be a level. Weight in a distant band can pull a mark far out, and the centre too.", "The shares of the highest filled and the lowest empty state are means over any states that are degenerate with them. Those within 0.3 eV can differ, since a flatter band nearby can outweigh that state.", "The rest of the states lies in shells that aren't named, such as most elements' outer s, or in no orbital, as between the atoms. Most metals' empty p shells aren't projected on, so their neighbours' counts and shares take in part of that weight.", "These states are calculated without spin–orbit coupling, which would split Rb 4p.", "The remaining notes are on the crystal's structure and ground state.", "r²SCAN can choose the wrong magnetic order, or give one to a crystal that really has none."], "caution": "The crystal's structure or ground state is in some doubt; see the notes after the results.", "values": {"filled_shells": {"Rb 4p": {"electrons_per_atom": 6.0, "centre_eV": -7.74, "lower_mark_eV": -7.9, "upper_mark_eV": -7.4}, "Ag 4d": {"electrons_per_atom": 8.6, "centre_eV": -5.05, "lower_mark_eV": -6.7, "upper_mark_eV": -1.4}, "F 2p": {"electrons_per_atom": 5.6, "centre_eV": -2.48, "lower_mark_eV": -5.0, "upper_mark_eV": -1.4}}, "shares_within_0.3_eV_of_the_valence_band_top_percent": {"F 2p": 65, "Ag 4d": 33, "the rest": 2}, "shares_within_0.3_eV_of_the_conduction_band_bottom_percent": {"F 2p": 59, "Ag 4d": 38, "the rest": 2}, "shares_of_the_highest_filled_state_percent": {"F 2p": 66, "Ag 4d": 33, "the rest": 2}, "shares_of_the_lowest_empty_state_percent": {"F 2p": 57, "Ag 4d": 40, "the rest": 3}}, "structure": {"cell": {"a": 5.918, "c": 9.046}, "sites": [["Rb", "4d", 0, 0.5, 0.25], ["Ag", "2a", 0, 0, 0], ["F", "4e", 0, 0, 0.2312], ["F", "8h", 0.23, 0.23, 0]], "relaxed_in": "r²SCAN", "starting_structure": "a calculated one from the Alexandria database"}, "ground_state": {"method": "r²SCAN", "program": "our DFT code", "energy_above_hull_meV_per_atom": 8, "magnetic_order": "antiferromagnetic"}, "notes_on_the_results": {"notes": ["The highest energy at which Rb 4p holds most of the states is −7.49 eV, and the next band begins 0.50 eV above that.", "The remaining notes are on the crystal's structure and ground state.", "The crystal's relaxation began in space group Fm-3m with 9 atoms in the primitive cell, and didn't keep that symmetry.", "The crystal lies 8 meV per atom above another structure of this formula, one from OQMD in space group C2/m.", "Without a U, the gap in r²SCAN of a compound with moments on an open d shell can be several times too narrow."]}, "run_times": {"this_property": ["Our DFT code, r²SCAN single point with density of states (18 atoms, 100 k-points, 600-point k-mesh for the density of states, spin-polarised): 42 s on 16 vCPUs (Intel Xeon)."]}}